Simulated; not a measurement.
{"formula": "EuC2", "space_group": "I4/mmm", "property": "relaxed structure and formation energy", "method": {"name": "r²SCAN", "program": "dft", "known_error": "On alloys and other crystals with few anions or none in our tests, it missed measured formation enthalpies by 0.05 eV per atom and volumes by 1.5% on average. Its competing phases and elements may have used any of our builds. Put on one zero, their energies agreed within 0.13 meV per atom in nine of ten, but about one magnetic run in fifty ended in another state."}, "notes": ["A learned potential took the relaxation's first steps, and DFT finished it. No distortion of lower symmetry was looked for, except any that an order of spins or orbitals brings, so the crystal may be unstable against one.", "The hull is built from a list of measured and predicted phases of these elements, in the same method. Most of those were relaxed by a learned potential and then loosely by DFT, which in a few left the potential's cell as it was.", "The states at the Fermi level are averaged over about 0.1 eV.", "r²SCAN puts Eu's filled 4f levels too high, which narrows the gap of a compound of divalent Eu or closes it, and its volume can be 5% too small. It also binds trivalent Eu too weakly, by about 0.6 eV for each Eu atom beyond its usual error, in our test against measurement.", "r²SCAN can choose the wrong magnetic order in a metal."], "structure": {"cell": {"a": 3.918, "c": 6.536}, "sites": [["Eu", "2a", 0, 0, 0], ["C", "4e", 0, 0, 0.4032]], "relaxed_in": "r²SCAN", "before_relaxation": {"source": "a calculated one from the Materials Project", "space_group": "I4/mmm", "cell": {"a": 3.936, "c": 6.559}, "sites": [["Eu", "2a", 0, 0, 0], ["C", "4e", 0, 0, 0.4035]]}}, "values": {"formation_energy_eV_per_atom": -0.188, "energy_above_hull_meV_per_atom": 37, "cohesive_energy_eV_per_atom": 5.99, "band_gap_eV": 0.0, "states_at_fermi_level_per_eV_per_atom": 0.82, "unenhanced_sommerfeld_coefficient_mJ_per_K2_per_mol_of_atoms": 1.93, "density_g_per_cm3": 5.82, "volume_Å3_per_atom": 16.73, "magnetic_order": "antiferromagnetic", "kind_of_order_is_decided_in_this_method": true, "net_moment_μB_per_formula_unit": 0.0, "dimensions_of_bonding": 3, "is_polar": false, "nearest_neighbours_Å": {"C–C": 1.27, "Eu–C": 2.64}, "neighbours": {"Eu": "10 C (2 at 2.64 and 8 at 2.84 Å)", "C": "1 C at 1.27 Å and 5 Eu (1 at 2.64 and 4 at 2.84 Å)"}, "shortest_distances_of_other_pairs_Å": {"Eu–Eu": 3.92}, "lowest_mixture_of_other_formulas": [{"formula": "Eu2C3", "space_group": "C2/m", "share_of_atoms": 0.741, "formation_energy_eV_per_atom": -0.266, "structure_is_from": "our own calculations"}, {"formula": "EuC6", "space_group": "P6_3/mmc", "share_of_atoms": 0.259, "formation_energy_eV_per_atom": -0.109, "structure_is_from": "the Materials Project"}], "energy_above_that_mixture_meV_per_atom": 37}, "measured": ["Measured on EuC2 (phase not stated): formation enthalpy -15 kcal/mol (298 K).", "Measured: saturation moment per atom 2.333 μB (magnetization).", "Measured on EuC2 (C2/c): volume 18.70 Å³/atom (298 K, diffraction)."], "notes_on_the_results": {"notes": ["Through its 10 C, Eu shares faces with 4 Eu, and edges with 12 Eu.", "The formation energy is relative to distorted bcc Eu (antiferromagnetic in r²SCAN) and graphite.", "Another structure of this formula, one from the Materials Project in space group C2/c, lies 7 meV per atom above the crystal.", "The relaxed crystal is itself among the listed phases, one from the Materials Project, and the Materials Project or the COD lists a sample in its space group."]}, "run_times": {"relaxation_and_ground_state": ["r²SCAN single point, 11 runs (spin-polarised): from 3 s (3 atoms, 200 k-points) to 39 s (6 atoms, 2,304 k-points) on 4 vCPUs, summing to 2.4 min.", "r²SCAN relaxation, 3 runs (3 atoms, spin-polarised): from 7 s (800 k-points, 6 steps) to 39 s (4,608 k-points, 5 steps) on 4 vCPUs (Intel Xeon 6975P-C), summing to 69 s.", "r²SCAN single point (12 atoms, 216 k-points, spin-polarised, light settings): 69 s on 4 vCPUs (Intel Xeon Platinum 8259CL).", "r²SCAN single point with band energies (12 atoms, 1,152 k-points, bands at 130 k-points, spin-polarised): 4 s on one H100 GPU.", "Together these used 19 vCPU-minutes and 4 s of an H100."]}}